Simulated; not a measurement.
{"material": "TaPt₃ on SiGe(110)", "family": "metallic compounds on silicon and germanium", "design": {"semiconductor": "SiGe", "face": "(110)", "contact": "TaPt3"}, "name": "TaPt₃ on SiGe(110)", "semiconductor": "SiGe", "semiconductor_face": "(110)", "contact": "TaPt3", "contact_structure": "relaxed from COD 1523695", "contact_space_group": "P2_1/m", "spin": "none, so any magnetic order is left out", "terminating_element": null, "segregated_element": null, "method": "Periodic cells of alternating semiconductor and contact, each with two interfaces and its own orientation of the contact, which takes the strain. The learned potential PET-MAD chose each cell's endings and arrangement. Our DFT code then relaxed all but the semiconductor's middle in r²SCAN (PAW, 480 eV). A barrier joins r²SCAN's Fermi level to the bulk's HSE06 band edges through the electrostatic potential in that middle, with spin–orbit coupling in the valence edge. It and the interface energy are means of the cell's two interfaces. The interface energy is against the bulk semiconductor and the strained contact, whose strain energy is the learned potential's, at the chemical potentials given, which are in the middle of any range that is left free, and against the pure element for any added atoms. That with no reservoir has each cell at the potentials that favour it least, of those that the two crystals allow. A relaxation has settled once its forces are under 0.12 eV/Å and the next step promises under 0.03 eV, or once they are under 0.35 eV/Å and two steps have gained under 0.03 eV.", "check_against_measurements": {"summary": "This method failed its comparison with measurements on such contacts. Against published barriers of 12 compound contacts on Si and Ge, half of them sputtered nitrides and most with one reading, it was 0.30 eV off (root mean square). The difference between two contacts was 0.36 eV off, which is worse than the 0.26 eV of predicting none, and had the right sign in only 7 of 18 pairs that differ by 0.2 eV or more. Three of the nitrides, including the worst miss, had an amorphous layer at the interface, which the calculation lacks, but it fails without them too. SiGe and interface energies are unchecked. So these values are this method's, and aren't known to be a real contact's.", "properties": {}}, "notes": ["every interface is clean and at 0 K; the search lets the outer 3 to 4 Å of each crystal mix, which for a reactive metal can take up most or all of the contact, as that may be only 11 Å thick", "the search is short and can miss the lowest arrangement, and the barriers have no image lowering or band bending", "the k-mesh is shifted to leave out the zone's centre, so states at a band's very edge aren't sampled; a negative barrier means that the Fermi level lies in the band, and its size is rough", "VASP supplied the band edges' small steps from the k-mesh to the true extrema, and the spin–orbit shift", "SiGe is an ordered crystal, which stands for the alloy with equal parts"], "caution": "Some of these results are doubtful; see the notes after them.", "electron_barrier_eV": 0.67, "hole_barrier_eV": 0.37, "hse06_band_gap_eV": 1.03, "interface_energy_J_per_m2": 0.61, "interface_energy_with_no_reservoir_J_per_m2": 0.89, "values_are": "means over the cells", "cells_without_a_result": 0, "barrier_standard_error_eV": 0.08, "barrier_standard_error_is": "from the 0.14 eV by which such a contact's cells usually scatter", "chemical_potentials_against_the_elements_eV": {"Si": 0.01, "Ge": 0.01, "Ta": -1.55, "Pt": -0.51}, "cells": [{"contact_face": "(010)", "contact_strains_percent": [-1.0, -2.1], "area_angstrom2": 87.0, "formula": "Ge56Pt58Si56Ta16", "electron_barrier_eV": 0.72, "hole_barrier_eV": 0.32, "interface_energy_J_per_m2": 0.53, "k_mesh": [4, 4, 1], "largest_force_eV_per_angstrom": 0.112, "relaxation_settled": true, "thickest_mixed_layer_angstrom": 2.3, "contact_atoms": 74, "contact_atoms_over_3.6_angstrom_from_the_semiconductors": 41, "structure_from_the_learned_potential": {"lattice_angstrom": [[7.841, 5.545, 0.0], [-7.841, 5.545, 0.0], [-5.769, -0.073, 40.248]], "species": ["Pt", "Pt", "Pt", "Pt", "Pt", "Pt", "Pt", "Pt", "Ta", "Ta", "Ta", "Ta", "Pt", "Pt", "Pt", "Pt", "Si", "Pt", "Pt", "Pt", "Pt", "Pt", "Pt", "Ge", "Si", "Pt", "Si", "Si", "Pt", "Ge", "Ge", "Pt", "Ge", "Ge", "Si", "Ge", "Si", "Ge", "Si", "Ge", "Si", "Si", "Ge", "Si", "Si", "Ge", "Si", "Ge", "Ge", "Si", "Si", "Si", "Si", "Ge", "Ge", "Ge", "Ge", "Si", "Si", "Si", "Si", "Ge", "Ge", "Ge", "Ge", "Si", "Si", "Si", "Si", "Ge", "Ge", "Ge", "Ge", "Si", "Si", "Si", "Si", "Ge", "Ge", "Ge", "Ge", "Si", "Si", "Si", "Si", "Ge", "Ge", "Ge", "Ge", "Si", "Si", "Si", "Si", "Ge", "Ge", "Ge", "Ge", "Si", "Si", "Si", "Si", "Ge", "Ge", "Ge", "Ge", "Ge", "Si", "Ge", "Si", "Ge", "Ge", "Si", "Si", "Ge", "Si", "Ge", "Si", "Si", "Ge", "Ge", "Si", "Si", "Ge", "Si", "Ge", "Si", "Ge", "Ge", "Si", "Ge", "Ge", "Si", "Si", "Pt", "Si", "Ge", "Ge", "Si", "Pt", "Pt", "Pt", "Pt", "Pt", "Pt", "Pt", "Pt", "Pt", "Pt", "Pt", "Ta", "Ta", "Pt", "Ta", "Ta", "Pt", "Pt", "Pt", "Pt", "Pt", "Pt", "Pt", "Pt", "Pt", "Pt", "Ta", "Ta", "Pt", "Pt", "Ta", "Ta", "Pt", "Pt", "Pt", "Pt", "Pt", "Pt", "Pt", "Pt", "Pt", "Pt", "Ta", "Ta", "Pt", "Pt", "Ta", "Ta"], "cartesian_positions_angstrom": [[-2.522, 9.214, -16.325], [-6.466, 6.484, -16.298], [2.641, 7.4, -16.285], [-3.837, 5.521, -16.274], [5.267, 6.47, -16.281], [-1.249, 4.633, -16.25], [0.066, 8.26, -16.247], [1.309, 3.657, -16.169], [3.34, 4.944, -15.043], [-5.854, 4.269, -14.952], [-1.878, 6.928, -14.917], [-0.654, 2.242, -14.902], [-0.604, 10.628, -14.87], [-3.294, 3.204, -14.835], [-4.354, 7.853, -14.789], [0.856, 5.959, -14.676], [2.59, 7.416, -13.687], [-1.282, 4.623, -13.468], [-6.586, 6.436, -13.461], [4.794, 6.373, -13.416], [0.166, 8.278, -13.368], [-3.967, 5.453, -13.278], [1.625, 3.67, -13.262], [6.168, 4.462, -12.712], [-2.955, 3.223, -12.405], [-2.734, 7.847, -12.28], [-0.743, 6.477, -12.154], [-5.048, 7.417, -12.008], [-0.979, 2.114, -11.984], [3.606, 4.557, -11.97], [0.618, 10.322, -11.783], [2.732, 9.021, -11.571], [0.231, 4.083, -11.372], [-2.287, 6.785, -9.969], [-4.14, 5.089, -9.922], [2.088, 7.253, -9.886], [0.049, 5.866, -9.81], [5.919, 6.933, -9.818], [3.872, 5.644, -9.814], [-5.74, 6.893, -9.717], [0.055, 0.105, -9.659], [-2.01, 8.268, -7.987], [0.024, 4.25, -7.894], [-1.925, 2.804, -7.87], [1.997, 2.834, -7.86], [3.941, 4.21, -7.876], [1.985, 8.286, -7.748], [0.008, 9.622, -7.851], [-3.917, 4.108, -7.762], [-3.919, 5.567, -5.879], [-0.01, -0.029, -5.905], [-0.02, 5.546, -5.878], [3.953, 5.554, -5.882], [1.96, 6.884, -5.836], [-1.969, 6.96, -5.927], [5.914, 6.952, -5.898], [-5.894, 6.941, -5.905], [-1.96, 8.317, -3.921], [1.96, 2.772, -3.921], [1.96, 8.317, -3.921], [-1.96, 2.772, -3.921], [-3.921, 4.158, -3.921], [0.0, 9.703, -3.921], [0.0, 4.158, -3.921], [3.921, 4.158, -3.921], [0.0, 0.0, -1.96], [3.921, 5.545, -1.96], [-3.921, 5.545, -1.96], [0.0, 5.545, -1.96], [-1.96, 6.931, -1.96], [-5.881, 6.931, -1.96], [1.96, 6.931, -1.96], [5.881, 6.931, -1.96], [1.96, 2.772, 0.0], [-1.96, 2.772, 0.0], [-1.96, 8.317, 0.0], [1.96, 8.317, 0.0], [0.0, 9.703, 0.0], [3.921, 4.158, 0.0], [-3.921, 4.158, 0.0], [0.0, 4.158, 0.0], [3.921, 5.545, 1.96], [0.0, 5.545, 1.96], [-7.841, 5.545, 1.96], [-3.921, 5.545, 1.96], [-5.881, 6.931, 1.96], [5.881, 6.931, 1.96], [-1.96, 6.931, 1.96], [1.96, 6.931, 1.96], [-1.96, 2.772, 3.921], [1.96, 8.317, 3.921], [1.96, 2.772, 3.921], [-1.96, 8.317, 3.921], [3.921, 4.158, 3.921], [0.0, 4.158, 3.921], [0.0, 9.703, 3.921], [-3.921, 4.158, 3.921], [-0.01, 5.538, 5.896], [-3.925, 5.533, 5.879], [3.922, 5.544, 5.913], [-0.0, 0.004, 5.872], [5.882, 6.938, 5.91], [1.955, 6.928, 5.901], [-5.872, 6.928, 5.859], [-1.972, 6.923, 5.868], [-0.018, 9.689, 7.814], [1.974, 2.791, 7.791], [-3.93, 4.141, 7.838], [-1.973, 8.315, 7.817], [0.003, 4.143, 7.865], [3.93, 4.193, 7.92], [1.955, 8.297, 7.887], [-1.976, 2.763, 7.906], [-5.911, 6.873, 9.66], [7.764, 5.582, 9.721], [-1.926, 6.865, 9.712], [-3.929, 5.546, 9.771], [0.042, 5.521, 9.842], [1.971, 6.931, 9.898], [-1.992, 1.451, 9.951], [3.931, 5.527, 9.982], [1.917, 2.673, 11.583], [-0.089, 9.735, 11.64], [-1.942, 8.184, 11.69], [-3.963, 4.249, 11.774], [1.898, 8.429, 11.793], [3.906, 3.937, 11.834], [0.11, 4.22, 11.862], [-1.957, 2.933, 11.932], [-1.865, 6.332, 13.376], [1.758, 1.345, 13.558], [7.596, 5.559, 13.649], [-4.176, 5.381, 13.95], [-1.148, 8.758, 14.13], [0.984, 4.825, 14.122], [1.543, 7.906, 14.146], [-2.276, 2.425, 14.283], [4.275, 4.03, 14.274], [2.959, 5.975, 14.953], [5.89, 5.66, 15.289], [-3.23, 7.288, 15.349], [-0.455, 6.364, 15.385], [2.182, 2.881, 15.378], [-4.367, 3.522, 15.402], [0.886, 10.069, 15.487], [-0.445, 3.598, 15.583], [0.181, 1.293, 16.82], [-2.481, 4.981, 16.853], [4.102, 4.148, 16.868], [-1.111, 8.708, 16.895], [-5.045, 5.922, 16.898], [1.483, 7.694, 16.896], [-2.451, 2.247, 16.99], [1.459, 5.036, 17.04], [-3.104, 7.346, 18.25], [6.061, 5.448, 18.276], [2.142, 2.679, 18.274], [3.462, 6.383, 18.309], [-0.522, 6.405, 18.283], [0.802, 10.082, 18.294], [-4.431, 3.613, 18.304], [-0.487, 3.583, 18.327], [-2.424, 2.268, 19.746], [1.5, 5.032, 19.735], [4.077, 4.08, 19.692], [0.156, 1.302, 19.671], [-5.047, 5.905, 19.695], [-1.136, 8.679, 19.723], [1.48, 7.755, 19.698], [-2.452, 4.996, 19.662], [-4.428, 3.614, 21.133], [-0.507, 6.382, 21.11], [6.061, 5.454, 21.126], [2.142, 2.665, 21.133], [0.818, 10.095, 21.141], [-3.11, 7.323, 21.123], [3.45, 6.381, 21.157], [-0.471, 3.604, 21.139], [1.435, 7.737, 22.549], [-2.501, 4.954, 22.535], [-5.045, 5.904, 22.582], [-1.124, 8.686, 22.531], [4.076, 4.102, 22.56], [0.169, 1.312, 22.544], [-2.447, 2.244, 22.593], [1.468, 5.004, 22.567]]}, "structure_relaxed_in_r2scan": {"lattice_angstrom": [[7.841, 5.545, 0.0], [-7.841, 5.545, 0.0], [-5.765, -0.07, 40.22]], "species": ["Pt", "Pt", "Pt", "Pt", "Pt", "Pt", "Pt", "Pt", "Ta", "Ta", "Ta", "Ta", "Pt", "Pt", "Pt", "Pt", "Si", "Pt", "Pt", "Pt", "Pt", "Pt", "Pt", "Ge", "Si", "Pt", "Si", "Si", "Pt", "Ge", "Ge", "Pt", "Ge", "Ge", "Si", "Ge", "Si", "Ge", "Si", "Ge", "Si", "Si", "Ge", "Si", "Si", "Ge", "Si", "Ge", "Ge", "Si", "Si", "Si", "Si", "Ge", "Ge", "Ge", "Ge", "Si", "Si", "Si", "Si", "Ge", "Ge", "Ge", "Ge", "Si", "Si", "Si", "Si", "Ge", "Ge", "Ge", "Ge", "Si", "Si", "Si", "Si", "Ge", "Ge", "Ge", "Ge", "Si", "Si", "Si", "Si", "Ge", "Ge", "Ge", "Ge", "Si", "Si", "Si", "Si", "Ge", "Ge", "Ge", "Ge", "Si", "Si", "Si", "Si", "Ge", "Ge", "Ge", "Ge", "Ge", "Si", "Ge", "Si", "Ge", "Ge", "Si", "Si", "Ge", "Si", "Ge", "Si", "Si", "Ge", "Ge", "Si", "Si", "Ge", "Si", "Ge", "Si", "Ge", "Ge", "Si", "Ge", "Ge", "Si", "Si", "Pt", "Si", "Ge", "Ge", "Si", "Pt", "Pt", "Pt", "Pt", "Pt", "Pt", "Pt", "Pt", "Pt", "Pt", "Pt", "Ta", "Ta", "Pt", "Ta", "Ta", "Pt", "Pt", "Pt", "Pt", "Pt", "Pt", "Pt", "Pt", "Pt", "Pt", "Ta", "Ta", "Pt", "Pt", "Ta", "Ta", "Pt", "Pt", "Pt", "Pt", "Pt", "Pt", "Pt", "Pt", "Pt", "Pt", "Ta", "Ta", "Pt", "Pt", "Ta", "Ta"], "cartesian_positions_angstrom": [[-2.521, 9.217, -16.313], [-6.484, 6.464, -16.322], [2.642, 7.415, -16.269], [-3.838, 5.518, -16.282], [5.245, 6.472, -16.247], [-1.24, 4.637, -16.244], [0.064, 8.26, -16.242], [1.318, 3.642, -16.183], [3.346, 4.918, -15.014], [-5.851, 4.301, -14.942], [-1.873, 6.924, -14.906], [-0.648, 2.228, -14.938], [-0.599, 10.629, -14.857], [-3.3, 3.207, -14.801], [-4.335, 7.859, -14.782], [0.83, 5.943, -14.708], [2.542, 7.416, -13.744], [-1.274, 4.605, -13.461], [-6.59, 6.472, -13.501], [4.694, 6.396, -13.336], [0.261, 8.26, -13.339], [-3.982, 5.444, -13.272], [1.604, 3.687, -13.26], [6.152, 4.465, -12.71], [-2.952, 3.28, -12.372], [-2.763, 7.849, -12.276], [-0.78, 6.491, -12.168], [-5.083, 7.432, -11.998], [-0.999, 2.113, -11.997], [3.597, 4.527, -11.946], [0.626, 10.329, -11.814], [2.77, 9.045, -11.49], [0.217, 4.069, -11.34], [-2.292, 6.789, -9.947], [-4.144, 5.096, -9.861], [2.095, 7.262, -9.868], [0.045, 5.88, -9.794], [5.924, 6.922, -9.826], [3.866, 5.636, -9.806], [-5.753, 6.891, -9.713], [0.05, 0.078, -9.642], [-2.007, 8.26, -7.952], [0.019, 4.244, -7.88], [-1.923, 2.793, -7.87], [1.999, 2.837, -7.857], [3.944, 4.205, -7.868], [1.993, 8.279, -7.728], [0.013, 9.602, -7.837], [-3.91, 4.1, -7.733], [-3.918, 5.572, -5.868], [-0.01, -0.028, -5.902], [-0.016, 5.545, -5.867], [3.955, 5.555, -5.881], [1.96, 6.878, -5.828], [-1.967, 6.952, -5.912], [5.916, 6.946, -5.898], [-5.898, 6.942, -5.905], [-1.96, 8.317, -3.921], [1.96, 2.772, -3.921], [1.96, 8.317, -3.921], [-1.96, 2.772, -3.921], [-3.921, 4.158, -3.921], [0.0, 9.703, -3.921], [0.0, 4.158, -3.921], [3.921, 4.158, -3.921], [0.0, 0.0, -1.96], [3.921, 5.545, -1.96], [-3.921, 5.545, -1.96], [0.0, 5.545, -1.96], [-1.96, 6.931, -1.96], [-5.881, 6.931, -1.96], [1.96, 6.931, -1.96], [5.881, 6.931, -1.96], [1.96, 2.772, 0.0], [-1.96, 2.772, 0.0], [-1.96, 8.317, 0.0], [1.96, 8.317, 0.0], [0.0, 9.703, 0.0], [3.921, 4.158, 0.0], [-3.921, 4.158, 0.0], [0.0, 4.158, 0.0], [3.921, 5.545, 1.96], [0.0, 5.545, 1.96], [-7.841, 5.545, 1.96], [-3.921, 5.545, 1.96], [-5.881, 6.931, 1.96], [5.881, 6.931, 1.96], [-1.96, 6.931, 1.96], [1.96, 6.931, 1.96], [-1.96, 2.772, 3.921], [1.96, 8.317, 3.921], [1.96, 2.772, 3.921], [-1.96, 8.317, 3.921], [3.921, 4.158, 3.921], [0.0, 4.158, 3.921], [0.0, 9.703, 3.921], [-3.921, 4.158, 3.921], [-0.007, 5.542, 5.893], [-3.923, 5.538, 5.874], [3.924, 5.545, 5.911], [0.004, 0.009, 5.864], [5.882, 6.937, 5.909], [1.956, 6.931, 5.902], [-5.87, 6.93, 5.856], [-1.97, 6.925, 5.865], [-0.018, 9.692, 7.801], [1.976, 2.792, 7.785], [-3.925, 4.146, 7.83], [-1.968, 8.315, 7.812], [0.008, 4.145, 7.857], [3.932, 4.192, 7.916], [1.96, 8.311, 7.881], [-1.972, 2.774, 7.896], [-5.897, 6.882, 9.652], [7.772, 5.607, 9.686], [-1.916, 6.868, 9.71], [-3.92, 5.556, 9.755], [0.046, 5.52, 9.827], [1.97, 6.933, 9.88], [-1.992, 1.462, 9.936], [3.932, 5.537, 9.966], [1.927, 2.694, 11.567], [-0.089, 9.75, 11.594], [-1.921, 8.197, 11.665], [-3.955, 4.254, 11.764], [1.889, 8.433, 11.774], [3.933, 3.95, 11.828], [0.121, 4.238, 11.869], [-1.946, 2.928, 11.933], [-1.833, 6.318, 13.36], [1.72, 1.331, 13.511], [7.59, 5.513, 13.636], [-4.206, 5.398, 13.94], [-1.172, 8.744, 14.151], [0.977, 4.855, 14.146], [1.578, 7.938, 14.139], [-2.289, 2.388, 14.278], [4.268, 4.038, 14.269], [2.971, 5.99, 14.93], [5.915, 5.639, 15.305], [-3.253, 7.295, 15.331], [-0.456, 6.386, 15.407], [2.154, 2.844, 15.371], [-4.368, 3.521, 15.4], [0.884, 10.046, 15.473], [-0.463, 3.598, 15.598], [0.184, 1.282, 16.838], [-2.49, 4.993, 16.867], [4.079, 4.134, 16.857], [-1.109, 8.703, 16.881], [-5.049, 5.917, 16.894], [1.47, 7.683, 16.914], [-2.444, 2.252, 16.984], [1.476, 5.035, 16.988], [-3.094, 7.332, 18.279], [6.068, 5.424, 18.258], [2.149, 2.672, 18.272], [3.479, 6.376, 18.323], [-0.51, 6.406, 18.295], [0.806, 10.079, 18.32], [-4.428, 3.624, 18.312], [-0.485, 3.594, 18.327], [-2.406, 2.259, 19.72], [1.521, 5.029, 19.716], [4.075, 4.082, 19.667], [0.152, 1.294, 19.642], [-5.048, 5.903, 19.699], [-1.125, 8.673, 19.744], [1.488, 7.734, 19.687], [-2.452, 4.981, 19.658], [-4.422, 3.614, 21.118], [-0.501, 6.369, 21.103], [6.065, 5.458, 21.126], [2.14, 2.668, 21.137], [0.825, 10.1, 21.128], [-3.108, 7.323, 21.112], [3.448, 6.381, 21.142], [-0.479, 3.596, 21.13], [1.407, 7.728, 22.526], [-2.51, 4.954, 22.531], [-5.031, 5.899, 22.586], [-1.121, 8.69, 22.522], [4.075, 4.105, 22.543], [0.176, 1.318, 22.531], [-2.446, 2.256, 22.574], [1.458, 5.008, 22.557]]}}, {"contact_face": "(10-1)", "contact_strains_percent": [1.0, -0.4], "area_angstrom2": 108.7, "formula": "Ge65Pt81Si66Ta24", "electron_barrier_eV": 0.76, "hole_barrier_eV": 0.27, "interface_energy_J_per_m2": 0.59, "rough_electron_barriers_at_the_semiconductors_upper_and_lower_faces_from_the_field_in_its_middle_eV": [0.68, 0.84], "k_mesh": [6, 2, 1], "largest_force_eV_per_angstrom": 0.059, "relaxation_settled": true, "thickest_mixed_layer_angstrom": 2.6, "contact_atoms": 105, "contact_atoms_over_3.6_angstrom_from_the_semiconductors": 60, "structure_from_the_learned_potential": {"lattice_angstrom": [[0.0, 5.545, 0.0], [-19.603, 0.0, 0.0], [-3.28, 2.593, 40.679]], "species": ["Ta", "Ta", "Pt", "Pt", "Ta", "Pt", "Pt", "Ta", "Ta", "Ta", "Pt", "Pt", "Pt", "Pt", "Pt", "Pt", "Pt", "Pt", "Si", "Pt", "Pt", "Ge", "Si", "Si", "Si", "Pt", "Pt", "Ge", "Pt", "Si", "Ge", "Ge", "Pt", "Pt", "Ge", "Ge", "Si", "Ge", "Ge", "Ge", "Si", "Si", "Si", "Ge", "Si", "Si", "Si", "Si", "Ge", "Si", "Ge", "Ge", "Ge", "Si", "Ge", "Si", "Si", "Si", "Si", "Si", "Ge", "Ge", "Ge", "Ge", "Ge", "Si", "Si", "Si", "Si", "Si", "Ge", "Ge", "Ge", "Ge", "Ge", "Si", "Si", "Si", "Si", "Si", "Ge", "Ge", "Ge", "Ge", "Ge", "Si", "Si", "Si", "Si", "Si", "Ge", "Ge", "Ge", "Ge", "Ge", "Si", "Si", "Si", "Si", "Si", "Ge", "Ge", "Ge", "Ge", "Ge", "Si", "Si", "Si", "Si", "Si", "Ge", "Ge", "Ge", "Ge", "Ge", "Si", "Si", "Si", "Si", "Si", "Ge", "Ge", "Ge", "Ge", "Ge", "Ge", "Ge", "Si", "Si", "Si", "Ge", "Ge", "Ge", "Si", "Si", "Si", "Si", "Ge", "Ge", "Ge", "Si", "Si", "Ge", "Si", "Ge", "Ge", "Si", "Pt", "Ge", "Si", "Ge", "Ge", "Ge", "Si", "Si", "Si", "Pt", "Pt", "Pt", "Pt", "Pt", "Pt", "Pt", "Pt", "Si", "Pt", "Pt", "Pt", "Pt", "Pt", "Ta", "Ta", "Ta", "Pt", "Ta", "Pt", "Pt", "Pt", "Ta", "Ta", "Pt", "Pt", "Ta", "Ta", "Pt", "Pt", "Pt", "Pt", "Pt", "Pt", "Pt", "Pt", "Pt", "Pt", "Pt", "Pt", "Pt", "Pt", "Pt", "Pt", "Ta", "Ta", "Pt", "Pt", "Ta", "Ta", "Pt", "Pt", "Pt", "Pt", "Ta", "Ta", "Pt", "Pt", "Ta", "Ta", "Pt", "Pt", "Pt", "Pt", "Pt", "Pt", "Pt", "Pt", "Pt", "Pt", "Pt", "Pt", "Pt", "Pt", "Pt", "Pt", "Ta", "Ta", "Pt", "Pt"], "cartesian_positions_angstrom": [[-0.65, 5.181, -16.23], [-10.532, 5.123, -16.034], [-10.485, 2.299, -15.987], [-0.804, 2.342, -15.914], [-13.245, 2.349, -15.326], [-13.309, 5.07, -15.26], [-3.345, 5.53, -15.303], [-3.365, 2.695, -15.253], [-6.228, 5.166, -14.658], [-16.089, 4.965, -14.613], [-18.357, 3.727, -14.539], [-8.595, 3.786, -14.494], [-18.386, 0.964, -14.506], [-5.922, 2.322, -14.448], [-8.616, 1.003, -14.409], [-15.854, 2.28, -14.407], [-1.377, 4.31, -13.834], [-11.385, 3.613, -13.775], [-1.134, 1.102, -13.796], [-11.617, 0.826, -13.54], [-4.269, 4.208, -13.16], [-14.305, 0.585, -13.119], [-4.152, 1.037, -13.097], [-9.874, 2.101, -12.59], [-7.147, 1.515, -12.55], [-13.689, 2.738, -12.169], [-17.622, 2.602, -12.171], [-7.556, 3.817, -12.167], [-2.319, 2.311, -12.152], [-12.269, 4.598, -11.839], [-15.689, 4.119, -11.841], [-0.136, 3.704, -11.763], [-6.008, 5.519, -11.257], [-9.873, 4.138, -11.244], [-4.108, 3.518, -10.854], [-17.624, 1.372, -10.059], [-8.127, 5.362, -10.024], [-9.75, 1.664, -9.994], [-13.673, 1.504, -9.996], [-1.88, 1.225, -9.966], [-19.526, 5.388, -9.947], [-15.633, 5.573, -9.867], [-11.596, 0.076, -9.826], [-5.406, 1.795, -9.714], [-3.871, 5.495, -9.527], [-17.634, 2.687, -7.98], [-1.937, 2.679, -7.938], [-13.712, 2.796, -7.927], [-7.884, 4.246, -7.862], [-9.809, 2.833, -7.86], [-15.696, 4.151, -7.916], [-11.769, 4.217, -7.855], [-19.58, 4.1, -7.913], [-5.942, 2.849, -7.693], [-3.89, 4.101, -7.624], [-11.781, 0.019, -5.88], [-7.877, 0.017, -5.874], [-3.878, 0.044, -5.802], [0.032, -0.047, -5.926], [-15.683, -0.019, -5.92], [-13.734, 1.413, -5.926], [-9.823, 1.414, -5.9], [-5.9, 1.356, -5.837], [-1.898, 1.387, -5.9], [-17.63, 1.386, -5.929], [-9.802, 2.772, -3.921], [-5.881, 2.772, -3.921], [-1.96, 2.772, -3.921], [-17.643, 2.772, -3.921], [-13.722, 2.772, -3.921], [-11.762, 4.158, -3.921], [-7.841, 4.158, -3.921], [-3.921, 4.158, -3.921], [0.0, 4.158, -3.921], [-15.682, 4.158, -3.921], [-7.841, 0.0, -1.96], [-3.921, 0.0, -1.96], [0.0, 0.0, -1.96], [-15.682, 0.0, -1.96], [-11.762, 0.0, -1.96], [-9.802, 1.386, -1.96], [-5.881, 1.386, -1.96], [-1.96, 1.386, -1.96], [-17.643, 1.386, -1.96], [-13.722, 1.386, -1.96], [-5.881, 2.772, 0.0], [-1.96, 2.772, 0.0], [-17.643, 2.772, 0.0], [-13.722, 2.772, 0.0], [-9.802, 2.772, 0.0], [-7.841, 4.158, 0.0], [-3.921, 4.158, 0.0], [0.0, 4.158, 0.0], [-15.682, 4.158, 0.0], [-11.762, 4.158, 0.0], [-3.921, 0.0, 1.96], [0.0, 0.0, 1.96], [-15.682, 0.0, 1.96], [-11.762, 0.0, 1.96], [-7.841, 0.0, 1.96], [-5.881, 1.386, 1.96], [-1.96, 1.386, 1.96], [-17.643, 1.386, 1.96], [-13.722, 1.386, 1.96], [-9.802, 1.386, 1.96], [-1.96, 2.772, 3.921], [-17.643, 2.772, 3.921], [-13.722, 2.772, 3.921], [-9.802, 2.772, 3.921], [-5.881, 2.772, 3.921], [-3.921, 4.158, 3.921], [0.0, 4.158, 3.921], [-15.682, 4.158, 3.921], [-11.762, 4.158, 3.921], [-7.841, 4.158, 3.921], [0.006, 0.022, 5.836], [-15.652, -0.013, 5.908], [-11.811, -0.013, 5.915], [-7.833, 0.025, 5.862], [-3.932, -0.022, 5.905], [-1.981, 1.375, 5.877], [-17.608, 1.37, 5.859], [-13.73, 1.427, 5.955], [-9.839, 1.37, 5.862], [-5.859, 1.4, 5.91], [-19.579, 4.092, 7.698], [-7.814, 4.087, 7.738], [-9.841, 2.84, 7.751], [-17.598, 2.762, 7.799], [-1.966, 2.798, 7.813], [-15.667, 4.177, 7.908], [-3.918, 4.177, 7.916], [-11.831, 4.184, 7.934], [-5.854, 2.744, 7.927], [-13.768, 2.737, 8.036], [-0.039, 5.547, 9.53], [-7.838, 5.51, 9.605], [-9.748, 1.4, 9.601], [-17.671, 1.358, 9.73], [-1.904, 1.444, 9.756], [-11.801, 0.16, 9.84], [-3.869, 0.097, 9.854], [-5.884, 1.344, 9.903], [-15.717, 5.472, 9.952], [-13.834, 1.452, 10.157], [-0.027, 4.38, 11.573], [-8.808, 2.166, 11.638], [-18.073, 2.524, 11.826], [-7.96, 4.665, 11.851], [-1.15, 2.135, 11.946], [-16.131, 3.998, 11.961], [-11.546, 4.945, 12.079], [-3.857, 5.113, 12.21], [-6.502, 1.976, 12.238], [-14.061, 2.193, 12.697], [-16.937, 0.745, 12.774], [-5.882, 4.053, 13.087], [-9.805, 3.591, 13.203], [-9.732, 0.778, 13.25], [-19.411, 0.567, 13.258], [-1.962, 3.91, 13.309], [-2.546, 1.095, 13.777], [-12.49, 3.567, 13.869], [-12.468, 0.812, 13.895], [-4.048, 2.938, 13.962], [-15.189, 3.598, 14.483], [-15.206, 0.82, 14.461], [-5.321, 0.823, 14.482], [-7.71, 2.306, 14.596], [-17.695, 2.203, 14.697], [-7.803, 5.082, 14.732], [-17.621, 4.765, 14.807], [-0.665, 2.268, 15.482], [-0.73, 4.949, 15.473], [-10.536, 2.214, 15.494], [-10.585, 4.974, 15.478], [-13.312, 2.202, 16.135], [-3.533, 2.258, 16.139], [-13.297, 4.972, 16.212], [-3.463, 5.0, 16.164], [-15.925, 4.986, 16.824], [-6.095, 5.009, 16.765], [-15.98, 2.207, 16.94], [-6.189, 2.257, 16.877], [-18.44, 0.78, 16.98], [-8.64, 0.876, 16.933], [-18.433, 3.562, 17.04], [-8.617, 3.651, 16.915], [-1.579, 3.589, 17.706], [-11.386, 3.6, 17.728], [-1.585, 0.841, 17.664], [-11.386, 0.835, 17.73], [-14.068, 3.589, 18.487], [-4.261, 3.626, 18.438], [-14.06, 0.819, 18.493], [-4.248, 0.835, 18.455], [-16.768, 0.811, 19.234], [-6.972, 0.892, 19.174], [-16.765, 3.565, 19.254], [-6.98, 3.643, 19.188], [-19.231, 4.973, 19.306], [-9.438, 5.024, 19.262], [-19.262, 2.181, 19.342], [-9.461, 2.251, 19.314], [-2.337, 2.208, 20.011], [-12.148, 2.218, 20.044], [-2.329, 4.997, 20.004], [-12.159, 4.988, 20.054], [-14.91, 2.192, 20.79], [-5.098, 2.243, 20.728], [-14.914, 4.969, 20.802], [-5.124, 5.03, 20.738], [-17.594, 4.953, 21.502], [-7.805, 5.053, 21.458], [-17.624, 2.178, 21.546], [-7.813, 2.271, 21.505], [-0.474, 0.793, 21.589], [-10.281, 0.857, 21.584], [-0.469, 3.588, 21.58], [-10.272, 3.643, 21.582], [-3.188, 3.632, 22.261], [-13.014, 3.597, 22.333], [-3.21, 0.808, 22.294], [-13.006, 0.818, 22.356], [-15.699, 3.568, 23.134], [-5.885, 3.673, 23.002], [-15.683, 0.786, 23.135], [-5.896, 0.895, 23.08], [-18.42, 0.749, 23.878], [-8.599, 0.867, 23.884], [-18.429, 3.521, 23.887], [-8.608, 3.629, 23.821], [-1.239, 4.95, 23.915], [-11.049, 5.016, 23.867], [-1.325, 2.188, 23.877], [-11.151, 2.248, 23.934]]}, "structure_relaxed_in_r2scan": {"lattice_angstrom": [[0.0, 5.545, 0.0], [-19.603, 0.0, 0.0], [-3.286, 2.595, 40.588]], "species": ["Ta", "Ta", "Pt", "Pt", "Ta", "Pt", "Pt", "Ta", "Ta", "Ta", "Pt", "Pt", "Pt", "Pt", "Pt", "Pt", "Pt", "Pt", "Si", "Pt", "Pt", "Ge", "Si", "Si", "Si", "Pt", "Pt", "Ge", "Pt", "Si", "Ge", "Ge", "Pt", "Pt", "Ge", "Ge", "Si", "Ge", "Ge", "Ge", "Si", "Si", "Si", "Ge", "Si", "Si", "Si", "Si", "Ge", "Si", "Ge", "Ge", "Ge", "Si", "Ge", "Si", "Si", "Si", "Si", "Si", "Ge", "Ge", "Ge", "Ge", "Ge", "Si", "Si", "Si", "Si", "Si", "Ge", "Ge", "Ge", "Ge", "Ge", "Si", "Si", "Si", "Si", "Si", "Ge", "Ge", "Ge", "Ge", "Ge", "Si", "Si", "Si", "Si", "Si", "Ge", "Ge", "Ge", "Ge", "Ge", "Si", "Si", "Si", "Si", "Si", "Ge", "Ge", "Ge", "Ge", "Ge", "Si", "Si", "Si", "Si", "Si", "Ge", "Ge", "Ge", "Ge", "Ge", "Si", "Si", "Si", "Si", "Si", "Ge", "Ge", "Ge", "Ge", "Ge", "Ge", "Ge", "Si", "Si", "Si", "Ge", "Ge", "Ge", "Si", "Si", "Si", "Si", "Ge", "Ge", "Ge", "Si", "Si", "Ge", "Si", "Ge", "Ge", "Si", "Pt", "Ge", "Si", "Ge", "Ge", "Ge", "Si", "Si", "Si", "Pt", "Pt", "Pt", "Pt", "Pt", "Pt", "Pt", "Pt", "Si", "Pt", "Pt", "Pt", "Pt", "Pt", "Ta", "Ta", "Ta", "Pt", "Ta", "Pt", "Pt", "Pt", "Ta", "Ta", "Pt", "Pt", "Ta", "Ta", "Pt", "Pt", "Pt", "Pt", "Pt", "Pt", "Pt", "Pt", "Pt", "Pt", "Pt", "Pt", "Pt", "Pt", "Pt", "Pt", "Ta", "Ta", "Pt", "Pt", "Ta", "Ta", "Pt", "Pt", "Pt", "Pt", "Ta", "Ta", "Pt", "Pt", "Ta", "Ta", "Pt", "Pt", "Pt", "Pt", "Pt", "Pt", "Pt", "Pt", "Pt", "Pt", "Pt", "Pt", "Pt", "Pt", "Pt", "Pt", "Ta", "Ta", "Pt", "Pt"], "cartesian_positions_angstrom": [[-0.629, 5.193, -16.201], [-10.537, 5.109, -16.021], [-10.458, 2.298, -15.955], [-0.769, 2.344, -15.897], [-13.259, 2.317, -15.283], [-13.315, 5.066, -15.227], [-3.308, 5.521, -15.256], [-3.352, 2.674, -15.211], [-6.189, 5.168, -14.637], [-16.065, 5.042, -14.591], [-18.33, 3.77, -14.526], [-8.578, 3.779, -14.464], [-18.346, 1.006, -14.49], [-5.911, 2.31, -14.474], [-8.601, 1.004, -14.358], [-15.81, 2.312, -14.257], [-1.339, 4.324, -13.786], [-11.391, 3.632, -13.776], [-1.123, 1.115, -13.822], [-11.535, 0.846, -13.618], [-4.264, 4.193, -13.124], [-14.248, 0.574, -13.038], [-4.143, 1.007, -13.013], [-9.855, 2.12, -12.589], [-7.066, 1.559, -12.557], [-13.641, 2.758, -12.101], [-17.663, 2.558, -12.161], [-7.507, 3.835, -12.125], [-2.297, 2.311, -12.175], [-12.278, 4.69, -11.878], [-15.722, 4.05, -11.859], [-0.143, 3.679, -11.686], [-5.969, 5.559, -11.231], [-9.862, 4.141, -11.274], [-4.033, 3.538, -10.814], [-17.642, 1.378, -10.032], [-8.115, 5.346, -10.01], [-9.723, 1.66, -9.961], [-13.723, 1.472, -9.966], [-1.891, 1.26, -9.96], [-19.55, 5.394, -9.906], [-15.661, 5.53, -9.884], [-11.612, 0.108, -9.816], [-5.393, 1.849, -9.718], [-3.895, 5.531, -9.495], [-17.648, 2.685, -7.95], [-1.932, 2.678, -7.918], [-13.721, 2.79, -7.923], [-7.889, 4.267, -7.846], [-9.806, 2.855, -7.844], [-15.714, 4.143, -7.909], [-11.776, 4.222, -7.867], [-19.589, 4.104, -7.878], [-5.964, 2.85, -7.677], [-3.899, 4.088, -7.619], [-11.782, 0.018, -5.881], [-7.882, 0.032, -5.858], [-3.888, 0.042, -5.796], [0.022, -0.039, -5.907], [-15.685, -0.02, -5.914], [-13.737, 1.407, -5.923], [-9.832, 1.418, -5.903], [-5.905, 1.354, -5.834], [-1.91, 1.383, -5.894], [-17.636, 1.378, -5.918], [-9.802, 2.772, -3.921], [-5.881, 2.772, -3.921], [-1.96, 2.772, -3.921], [-17.643, 2.772, -3.921], [-13.722, 2.772, -3.921], [-11.762, 4.158, -3.921], [-7.841, 4.158, -3.921], [-3.921, 4.158, -3.921], [0.0, 4.158, -3.921], [-15.682, 4.158, -3.921], [-7.841, 0.0, -1.96], [-3.921, 0.0, -1.96], [0.0, 0.0, -1.96], [-15.682, 0.0, -1.96], [-11.762, 0.0, -1.96], [-9.802, 1.386, -1.96], [-5.881, 1.386, -1.96], [-1.96, 1.386, -1.96], [-17.643, 1.386, -1.96], [-13.722, 1.386, -1.96], [-5.881, 2.772, 0.0], [-1.96, 2.772, 0.0], [-17.643, 2.772, 0.0], [-13.722, 2.772, 0.0], [-9.802, 2.772, 0.0], [-7.841, 4.158, 0.0], [-3.921, 4.158, 0.0], [0.0, 4.158, 0.0], [-15.682, 4.158, 0.0], [-11.762, 4.158, 0.0], [-3.921, 0.0, 1.96], [0.0, 0.0, 1.96], [-15.682, 0.0, 1.96], [-11.762, 0.0, 1.96], [-7.841, 0.0, 1.96], [-5.881, 1.386, 1.96], [-1.96, 1.386, 1.96], [-17.643, 1.386, 1.96], [-13.722, 1.386, 1.96], [-9.802, 1.386, 1.96], [-1.96, 2.772, 3.921], [-17.643, 2.772, 3.921], [-13.722, 2.772, 3.921], [-9.802, 2.772, 3.921], [-5.881, 2.772, 3.921], [-3.921, 4.158, 3.921], [0.0, 4.158, 3.921], [-15.682, 4.158, 3.921], [-11.762, 4.158, 3.921], [-7.841, 4.158, 3.921], [0.01, 0.018, 5.837], [-15.658, -0.012, 5.91], [-11.801, -0.006, 5.912], [-7.83, 0.018, 5.869], [-3.931, -0.017, 5.897], [-1.978, 1.37, 5.871], [-17.612, 1.373, 5.864], [-13.729, 1.419, 5.954], [-9.833, 1.374, 5.868], [-5.861, 1.395, 5.908], [-19.582, 4.093, 7.7], [-7.809, 4.089, 7.755], [-9.829, 2.836, 7.766], [-17.604, 2.76, 7.81], [-1.957, 2.792, 7.794], [-15.673, 4.176, 7.91], [-3.909, 4.162, 7.888], [-11.822, 4.185, 7.925], [-5.846, 2.746, 7.915], [-13.76, 2.752, 8.019], [-0.058, 5.535, 9.538], [-7.835, 5.526, 9.609], [-9.755, 1.402, 9.625], [-17.695, 1.351, 9.734], [-1.905, 1.453, 9.743], [-11.803, 0.144, 9.841], [-3.85, 0.082, 9.808], [-5.862, 1.347, 9.903], [-15.738, 5.487, 9.951], [-13.849, 1.463, 10.155], [-0.092, 4.429, 11.614], [-8.776, 2.192, 11.628], [-18.132, 2.561, 11.808], [-7.96, 4.649, 11.828], [-1.109, 2.168, 11.902], [-16.253, 4.098, 12.006], [-11.549, 4.938, 12.09], [-3.84, 5.005, 12.143], [-6.512, 1.998, 12.229], [-14.042, 2.178, 12.709], [-16.917, 0.828, 12.751], [-5.886, 4.084, 13.066], [-9.791, 3.595, 13.221], [-9.732, 0.789, 13.245], [-19.418, 0.637, 13.285], [-2.01, 3.824, 13.344], [-2.555, 0.973, 13.778], [-12.474, 3.565, 13.887], [-12.453, 0.814, 13.913], [-4.082, 2.839, 13.876], [-15.168, 3.592, 14.452], [-15.184, 0.818, 14.474], [-5.331, 0.844, 14.445], [-7.715, 2.308, 14.6], [-17.64, 2.212, 14.688], [-7.849, 5.055, 14.715], [-17.622, 4.789, 14.73], [-0.625, 2.247, 15.457], [-0.722, 4.909, 15.439], [-10.534, 2.203, 15.475], [-10.593, 4.971, 15.467], [-13.334, 2.2, 16.119], [-3.555, 2.324, 16.083], [-13.277, 4.973, 16.2], [-3.478, 5.048, 16.153], [-15.9, 4.974, 16.765], [-6.074, 5.008, 16.701], [-15.989, 2.189, 16.91], [-6.192, 2.228, 16.854], [-18.43, 0.756, 16.952], [-8.656, 0.865, 16.9], [-18.426, 3.561, 16.98], [-8.628, 3.64, 16.892], [-1.597, 3.602, 17.667], [-11.399, 3.589, 17.702], [-1.588, 0.836, 17.616], [-11.398, 0.822, 17.712], [-14.079, 3.574, 18.46], [-4.257, 3.631, 18.424], [-14.068, 0.811, 18.468], [-4.239, 0.861, 18.429], [-16.776, 0.809, 19.207], [-6.973, 0.877, 19.14], [-16.769, 3.561, 19.216], [-6.976, 3.633, 19.146], [-19.242, 4.974, 19.263], [-9.454, 5.007, 19.245], [-19.264, 2.187, 19.296], [-9.46, 2.235, 19.299], [-2.319, 2.22, 19.963], [-12.136, 2.205, 20.008], [-2.33, 5.011, 19.954], [-12.165, 4.973, 20.02], [-14.901, 2.18, 20.762], [-5.084, 2.229, 20.696], [-14.93, 4.958, 20.771], [-5.133, 5.028, 20.702], [-17.593, 4.955, 21.446], [-7.799, 5.049, 21.4], [-17.619, 2.177, 21.491], [-7.793, 2.26, 21.44], [-0.461, 0.805, 21.531], [-10.277, 0.846, 21.553], [-0.454, 3.608, 21.516], [-10.271, 3.629, 21.542], [-3.182, 3.633, 22.194], [-13.009, 3.59, 22.29], [-3.199, 0.808, 22.266], [-12.999, 0.797, 22.308], [-15.688, 3.555, 23.088], [-5.881, 3.665, 22.946], [-15.678, 0.782, 23.099], [-5.881, 0.896, 23.057], [-18.427, 0.735, 23.85], [-8.584, 0.867, 23.844], [-18.411, 3.518, 23.816], [-8.586, 3.62, 23.758], [-1.251, 4.98, 23.895], [-11.022, 5.007, 23.83], [-1.302, 2.224, 23.795], [-11.173, 2.244, 23.909]]}}, {"contact_face": "(001)", "contact_strains_percent": [0.2, -0.4], "area_angstrom2": 108.7, "formula": "Ge64Pt97Si65Ta32", "electron_barrier_eV": 0.52, "hole_barrier_eV": 0.51, "interface_energy_J_per_m2": 0.7, "k_mesh": [6, 2, 1], "largest_force_eV_per_angstrom": 0.039, "relaxation_settled": true, "thickest_mixed_layer_angstrom": 1.9, "contact_atoms": 129, "contact_atoms_over_3.6_angstrom_from_the_semiconductors": 93, "structure_from_the_learned_potential": {"lattice_angstrom": [[0.0, 5.545, 0.0], [-19.603, 0.0, 0.0], [2.508, -2.423, 44.008]], "species": ["Ta", "Pt", "Pt", "Pt", "Ta", "Ta", "Pt", "Ta", "Pt", "Pt", "Pt", "Pt", "Pt", "Pt", "Pt", "Pt", "Ta", "Ta", "Ta", "Ta", "Pt", "Pt", "Pt", "Pt", "Pt", "Si", "Pt", "Pt", "Pt", "Pt", "Pt", "Pt", "Si", "Si", "Ge", "Pt", "Ge", "Si", "Si", "Ge", "Ge", "Ge", "Ge", "Si", "Ge", "Ge", "Si", "Si", "Ge", "Ge", "Si", "Si", "Si", "Si", "Si", "Si", "Ge", "Si", "Ge", "Ge", "Ge", "Ge", "Si", "Si", "Si", "Si", "Si", "Ge", "Ge", "Ge", "Ge", "Ge", "Si", "Si", "Si", "Si", "Si", "Ge", "Ge", "Ge", "Ge", "Ge", "Si", "Si", "Si", "Si", "Si", "Ge", "Ge", "Ge", "Ge", "Ge", "Si", "Si", "Si", "Si", "Si", "Ge", "Ge", "Ge", "Ge", "Ge", "Si", "Si", "Si", "Si", "Si", "Ge", "Ge", "Ge", "Ge", "Ge", "Si", "Si", "Si", "Si", "Si", "Ge", "Ge", "Ge", "Ge", "Ge", "Si", "Si", "Si", "Si", "Si", "Ge", "Ge", "Ge", "Ge", "Ge", "Ge", "Ge", "Ge", "Ge", "Ge", "Si", "Si", "Si", "Si", "Si", "Si", "Si", "Si", "Ge", "Ge", "Ge", "Ge", "Si", "Ge", "Si", "Pt", "Ge", "Ge", "Si", "Ge", "Si", "Ge", "Si", "Si", "Si", "Pt", "Pt", "Pt", "Pt", "Pt", "Pt", "Pt", "Pt", "Pt", "Pt", "Pt", "Pt", "Ta", "Ta", "Ta", "Ta", "Pt", "Pt", "Pt", "Pt", "Pt", "Pt", "Pt", "Pt", "Ta", "Pt", "Ta", "Pt", "Pt", "Ta", "Ta", "Pt", "Pt", "Pt", "Pt", "Pt", "Ta", "Ta", "Ta", "Ta", "Pt", "Pt", "Pt", "Pt", "Pt", "Pt", "Pt", "Pt", "Pt", "Pt", "Pt", "Pt", "Ta", "Ta", "Ta", "Ta", "Pt", "Pt", "Pt", "Pt", "Pt", "Pt", "Pt", "Pt", "Pt", "Pt", "Pt", "Pt", "Pt", "Pt", "Pt", "Pt", "Ta", "Ta", "Ta", "Ta", "Pt", "Pt", "Pt", "Pt", "Pt", "Pt", "Pt", "Pt", "Pt", "Pt", "Pt", "Pt", "Pt", "Pt", "Pt", "Pt", "Ta", "Ta", "Ta", "Ta"], "cartesian_positions_angstrom": [[-11.995, 0.761, -16.341], [-2.208, 3.623, -16.331], [-16.905, 3.573, -16.326], [-7.118, 3.629, -16.298], [-7.103, 0.886, -16.263], [-16.9, 0.793, -16.22], [-11.977, 3.565, -16.274], [-2.222, 0.868, -16.23], [-9.575, 5.059, -16.279], [-19.38, 2.17, -16.25], [-4.71, 5.052, -16.249], [-9.586, 2.23, -16.263], [-14.464, 4.946, -16.233], [-19.348, 5.016, -16.219], [-4.701, 2.224, -16.214], [-14.398, 2.122, -16.101], [-0.671, 3.581, -14.168], [-15.439, 3.605, -14.164], [-5.611, 3.677, -14.104], [-10.402, 3.728, -14.111], [-3.052, 4.964, -13.994], [-8.065, 5.034, -13.943], [-17.803, 2.188, -13.917], [-3.116, 2.261, -13.886], [-8.019, 2.22, -13.898], [-12.998, 1.722, -13.86], [-10.686, 1.028, -13.862], [-12.903, 4.747, -13.852], [-17.798, 4.898, -13.726], [-0.639, 0.824, -13.662], [-15.292, 0.789, -13.609], [-5.538, 0.88, -13.558], [-1.596, 2.314, -12.09], [-16.531, 2.206, -11.978], [-4.422, 4.68, -11.979], [-14.03, 2.796, -11.974], [-0.011, 4.625, -11.921], [-7.935, 4.012, -11.863], [-6.099, 2.45, -11.868], [-9.895, 2.479, -11.806], [-15.9, 4.691, -11.771], [-11.948, 4.087, -11.661], [-13.704, 1.497, -9.883], [-7.85, 5.393, -9.888], [-1.939, 1.423, -9.871], [-17.537, 1.499, -9.819], [-3.938, 5.593, -9.826], [-19.522, 0.114, -9.799], [-5.945, 1.347, -9.753], [-9.816, 1.22, -9.741], [-11.842, 5.532, -9.76], [-15.64, 0.093, -9.615], [-1.949, 2.814, -7.909], [-9.812, 2.732, -7.857], [-13.704, 2.733, -7.833], [-5.906, 2.766, -7.834], [-3.934, 4.157, -7.889], [-17.626, 2.836, -7.851], [-19.581, 4.208, -7.869], [-7.862, 4.129, -7.847], [-11.772, 4.131, -7.823], [-15.635, 4.138, -7.779], [-11.754, -0.014, -5.875], [-7.846, -0.008, -5.892], [-3.912, -0.002, -5.905], [-0.006, 0.018, -5.886], [-15.68, 0.014, -5.861], [-13.708, 1.374, -5.867], [-9.802, 1.378, -5.876], [-5.877, 1.375, -5.88], [-1.96, 1.414, -5.92], [-17.644, 1.4, -5.902], [-9.802, 2.772, -3.921], [-5.881, 2.772, -3.921], [-1.96, 2.772, -3.921], [-17.643, 2.772, -3.921], [-13.722, 2.772, -3.921], [-11.762, 4.158, -3.921], [-7.841, 4.158, -3.921], [-3.921, 4.158, -3.921], [0.0, 4.158, -3.921], [-15.682, 4.158, -3.921], [-7.841, 0.0, -1.96], [-3.921, 0.0, -1.96], [0.0, 0.0, -1.96], [-15.682, 0.0, -1.96], [-11.762, 0.0, -1.96], [-9.802, 1.386, -1.96], [-5.881, 1.386, -1.96], [-1.96, 1.386, -1.96], [-17.643, 1.386, -1.96], [-13.722, 1.386, -1.96], [-5.881, 2.772, 0.0], [-1.96, 2.772, 0.0], [-17.643, 2.772, 0.0], [-13.722, 2.772, 0.0], [-9.802, 2.772, 0.0], [-7.841, 4.158, 0.0], [-3.921, 4.158, 0.0], [0.0, 4.158, 0.0], [-15.682, 4.158, 0.0], [-11.762, 4.158, 0.0], [-3.921, 0.0, 1.96], [0.0, 0.0, 1.96], [-15.682, 0.0, 1.96], [-11.762, 0.0, 1.96], [-7.841, 0.0, 1.96], [-5.881, 1.386, 1.96], [-1.96, 1.386, 1.96], [-17.643, 1.386, 1.96], [-13.722, 1.386, 1.96], [-9.802, 1.386, 1.96], [-1.96, 2.772, 3.921], [-17.643, 2.772, 3.921], [-13.722, 2.772, 3.921], [-9.802, 2.772, 3.921], [-5.881, 2.772, 3.921], [-3.921, 4.158, 3.921], [0.0, 4.158, 3.921], [-15.682, 4.158, 3.921], [-11.762, 4.158, 3.921], [-7.841, 4.158, 3.921], [0.003, 0.018, 5.88], [-15.698, 0.012, 5.877], [-11.765, -0.018, 5.891], [-7.848, 0.004, 5.866], [-3.914, -0.007, 5.89], [-1.96, 1.399, 5.897], [-17.645, 1.41, 5.894], [-13.728, 1.377, 5.882], [-9.814, 1.38, 5.898], [-5.868, 1.375, 5.881], [-7.835, 4.101, 7.767], [-11.775, 4.106, 7.841], [-3.926, 4.157, 7.864], [-19.598, 4.195, 7.853], [-15.692, 4.197, 7.852], [-13.766, 2.787, 7.825], [-1.942, 2.81, 7.856], [-5.881, 2.756, 7.843], [-17.646, 2.796, 7.867], [-9.789, 2.74, 7.891], [-11.796, 5.608, 9.699], [-3.929, 0.114, 9.748], [-7.806, 5.334, 9.771], [-9.73, 1.233, 9.778], [-17.637, 1.352, 9.796], [-5.963, 1.362, 9.79], [-13.728, 1.471, 9.808], [-0.023, 5.552, 9.841], [-1.951, 1.458, 9.826], [-15.653, 5.555, 9.845], [-6.749, 4.756, 11.748], [-19.574, 4.16, 11.816], [-15.713, 4.148, 11.822], [-17.641, 2.567, 11.859], [-11.994, 4.816, 11.904], [-6.436, 2.47, 11.886], [-3.812, 4.793, 11.94], [-13.676, 2.651, 11.947], [-2.013, 2.614, 11.968], [-9.602, 1.484, 12.158], [-7.734, 1.261, 13.503], [-12.785, 1.098, 13.541], [-2.909, 1.103, 13.574], [-10.238, 5.308, 13.704], [-17.646, 1.225, 13.812], [-15.205, 5.309, 13.955], [-0.516, 2.502, 13.971], [-0.436, 5.286, 13.959], [-5.278, 2.544, 13.943], [-15.164, 2.535, 13.985], [-10.385, 2.622, 13.966], [-5.343, 5.291, 13.996], [-7.814, 3.968, 14.034], [-17.619, 4.027, 14.055], [-2.864, 3.911, 14.167], [-12.751, 3.899, 14.16], [-8.666, 5.379, 16.139], [-8.654, 2.549, 16.196], [-13.565, 5.389, 16.239], [-18.454, 5.402, 16.25], [-18.46, 2.59, 16.25], [-3.739, 5.382, 16.26], [-3.748, 2.55, 16.287], [-6.273, 3.945, 16.25], [-1.334, 1.195, 16.264], [-13.558, 2.545, 16.302], [-16.047, 1.194, 16.272], [-16.057, 3.954, 16.284], [-11.136, 3.996, 16.275], [-6.222, 1.182, 16.25], [-11.143, 1.188, 16.254], [-1.331, 3.966, 16.337], [-12.677, 1.173, 18.55], [-17.587, 1.193, 18.556], [-2.88, 1.183, 18.557], [-7.793, 1.174, 18.507], [-12.734, 3.955, 18.566], [-17.625, 3.963, 18.558], [-2.928, 3.964, 18.576], [-7.837, 3.956, 18.517], [-15.185, 5.34, 18.571], [-0.466, 5.35, 18.583], [-5.388, 5.341, 18.552], [-10.272, 5.339, 18.544], [-15.189, 2.573, 18.588], [-0.474, 2.573, 18.584], [-5.394, 2.574, 18.563], [-10.28, 2.564, 18.542], [-16.023, 3.962, 20.846], [-1.322, 3.966, 20.841], [-6.231, 3.96, 20.816], [-11.122, 3.951, 20.82], [-16.048, 1.184, 20.846], [-1.344, 1.192, 20.848], [-6.25, 1.185, 20.817], [-11.145, 1.179, 20.832], [-13.58, 5.338, 20.872], [-18.479, 5.347, 20.881], [-3.786, 5.346, 20.869], [-8.684, 5.341, 20.847], [-13.582, 2.563, 20.873], [-18.482, 2.573, 20.88], [-3.785, 2.571, 20.867], [-8.682, 2.565, 20.847], [-16.858, 2.573, 23.144], [-2.163, 2.58, 23.138], [-7.062, 2.569, 23.116], [-11.963, 2.561, 23.135], [-16.861, 5.34, 23.149], [-2.16, 5.349, 23.142], [-7.06, 5.342, 23.118], [-11.958, 5.326, 23.138], [-14.391, 3.949, 23.18], [-19.297, 3.965, 23.179], [-4.6, 3.964, 23.162], [-9.5, 3.951, 23.148], [-14.417, 1.179, 23.18], [-19.321, 1.193, 23.181], [-4.621, 1.19, 23.168], [-9.52, 1.174, 23.159], [-15.261, 2.56, 25.442], [-0.572, 2.587, 25.436], [-5.46, 2.582, 25.422], [-10.363, 2.545, 25.417], [-15.259, 5.32, 25.435], [-0.566, 5.354, 25.443], [-5.468, 5.352, 25.431], [-10.374, 5.326, 25.447], [-17.77, 3.949, 25.48], [-3.063, 3.981, 25.465], [-7.962, 3.957, 25.426], [-12.858, 3.95, 25.51], [-17.707, 1.193, 25.449], [-3.016, 1.206, 25.458], [-7.906, 1.184, 25.432], [-12.804, 1.166, 25.443]]}, "structure_relaxed_in_r2scan": {"lattice_angstrom": [[0.0, 5.545, 0.0], [-19.603, 0.0, 0.0], [2.521, -2.412, 43.931]], "species": ["Ta", "Pt", "Pt", "Pt", "Ta", "Ta", "Pt", "Ta", "Pt", "Pt", "Pt", "Pt", "Pt", "Pt", "Pt", "Pt", "Ta", "Ta", "Ta", "Ta", "Pt", "Pt", "Pt", "Pt", "Pt", "Si", "Pt", "Pt", "Pt", "Pt", "Pt", "Pt", "Si", "Si", "Ge", "Pt", "Ge", "Si", "Si", "Ge", "Ge", "Ge", "Ge", "Si", "Ge", "Ge", "Si", "Si", "Ge", "Ge", "Si", "Si", "Si", "Si", "Si", "Si", "Ge", "Si", "Ge", "Ge", "Ge", "Ge", "Si", "Si", "Si", "Si", "Si", "Ge", "Ge", "Ge", "Ge", "Ge", "Si", "Si", "Si", "Si", "Si", "Ge", "Ge", "Ge", "Ge", "Ge", "Si", "Si", "Si", "Si", "Si", "Ge", "Ge", "Ge", "Ge", "Ge", "Si", "Si", "Si", "Si", "Si", "Ge", "Ge", "Ge", "Ge", "Ge", "Si", "Si", "Si", "Si", "Si", "Ge", "Ge", "Ge", "Ge", "Ge", "Si", "Si", "Si", "Si", "Si", "Ge", "Ge", "Ge", "Ge", "Ge", "Si", "Si", "Si", "Si", "Si", "Ge", "Ge", "Ge", "Ge", "Ge", "Ge", "Ge", "Ge", "Ge", "Ge", "Si", "Si", "Si", "Si", "Si", "Si", "Si", "Si", "Ge", "Ge", "Ge", "Ge", "Si", "Ge", "Si", "Pt", "Ge", "Ge", "Si", "Ge", "Si", "Ge", "Si", "Si", "Si", "Pt", "Pt", "Pt", "Pt", "Pt", "Pt", "Pt", "Pt", "Pt", "Pt", "Pt", "Pt", "Ta", "Ta", "Ta", "Ta", "Pt", "Pt", "Pt", "Pt", "Pt", "Pt", "Pt", "Pt", "Ta", "Pt", "Ta", "Pt", "Pt", "Ta", "Ta", "Pt", "Pt", "Pt", "Pt", "Pt", "Ta", "Ta", "Ta", "Ta", "Pt", "Pt", "Pt", "Pt", "Pt", "Pt", "Pt", "Pt", "Pt", "Pt", "Pt", "Pt", "Ta", "Ta", "Ta", "Ta", "Pt", "Pt", "Pt", "Pt", "Pt", "Pt", "Pt", "Pt", "Pt", "Pt", "Pt", "Pt", "Pt", "Pt", "Pt", "Pt", "Ta", "Ta", "Ta", "Ta", "Pt", "Pt", "Pt", "Pt", "Pt", "Pt", "Pt", "Pt", "Pt", "Pt", "Pt", "Pt", "Pt", "Pt", "Pt", "Pt", "Ta", "Ta", "Ta", "Ta"], "cartesian_positions_angstrom": [[-11.96, 0.782, -16.294], [-2.204, 3.629, -16.312], [-16.887, 3.586, -16.303], [-7.12, 3.647, -16.291], [-7.086, 0.876, -16.212], [-16.895, 0.806, -16.177], [-11.97, 3.585, -16.269], [-2.217, 0.88, -16.2], [-9.587, 5.037, -16.272], [-19.398, 2.199, -16.223], [-4.715, 5.047, -16.221], [-9.598, 2.226, -16.232], [-14.466, 4.936, -16.189], [-19.357, 5.017, -16.19], [-4.715, 2.24, -16.192], [-14.377, 2.123, -16.056], [-0.688, 3.601, -14.139], [-15.45, 3.595, -14.126], [-5.635, 3.692, -14.104], [-10.443, 3.738, -14.126], [-3.031, 5.002, -13.99], [-8.123, 5.044, -13.91], [-17.815, 2.2, -13.91], [-3.132, 2.301, -13.842], [-8.014, 2.231, -13.901], [-13.01, 1.722, -13.828], [-10.695, 0.975, -13.721], [-12.918, 4.734, -13.734], [-17.802, 4.911, -13.726], [-0.606, 0.866, -13.65], [-15.292, 0.807, -13.596], [-5.508, 0.902, -13.574], [-1.624, 2.285, -12.073], [-16.521, 2.193, -11.967], [-4.424, 4.664, -12.004], [-14.001, 2.813, -11.933], [-0.001, 4.696, -11.924], [-8.002, 3.997, -11.818], [-6.211, 2.438, -11.883], [-9.938, 2.506, -11.764], [-15.942, 4.727, -11.79], [-11.941, 4.078, -11.571], [-13.724, 1.489, -9.863], [-7.87, 5.4, -9.882], [-1.94, 1.407, -9.854], [-17.516, 1.507, -9.802], [-3.938, 5.56, -9.828], [-19.504, 0.122, -9.771], [-5.942, 1.333, -9.788], [-9.83, 1.243, -9.716], [-11.851, 5.546, -9.717], [-15.654, 0.066, -9.615], [-1.948, 2.813, -7.896], [-9.814, 2.742, -7.834], [-13.709, 2.725, -7.815], [-5.914, 2.756, -7.854], [-3.941, 4.142, -7.884], [-17.619, 2.842, -7.83], [-19.578, 4.205, -7.856], [-7.866, 4.132, -7.85], [-11.782, 4.126, -7.799], [-15.632, 4.135, -7.764], [-11.755, -0.012, -5.864], [-7.844, -0.011, -5.893], [-3.918, -0.004, -5.908], [-0.005, 0.018, -5.88], [-15.677, 0.016, -5.855], [-13.71, 1.371, -5.857], [-9.801, 1.374, -5.869], [-5.881, 1.378, -5.887], [-1.962, 1.408, -5.916], [-17.645, 1.396, -5.897], [-9.802, 2.772, -3.921], [-5.881, 2.772, -3.921], [-1.96, 2.772, -3.921], [-17.643, 2.772, -3.921], [-13.722, 2.772, -3.921], [-11.762, 4.158, -3.921], [-7.841, 4.158, -3.921], [-3.921, 4.158, -3.921], [0.0, 4.158, -3.921], [-15.682, 4.158, -3.921], [-7.841, 0.0, -1.96], [-3.921, 0.0, -1.96], [0.0, 0.0, -1.96], [-15.682, 0.0, -1.96], [-11.762, 0.0, -1.96], [-9.802, 1.386, -1.96], [-5.881, 1.386, -1.96], [-1.96, 1.386, -1.96], [-17.643, 1.386, -1.96], [-13.722, 1.386, -1.96], [-5.881, 2.772, 0.0], [-1.96, 2.772, 0.0], [-17.643, 2.772, 0.0], [-13.722, 2.772, 0.0], [-9.802, 2.772, 0.0], [-7.841, 4.158, 0.0], [-3.921, 4.158, 0.0], [0.0, 4.158, 0.0], [-15.682, 4.158, 0.0], [-11.762, 4.158, 0.0], [-3.921, 0.0, 1.96], [0.0, 0.0, 1.96], [-15.682, 0.0, 1.96], [-11.762, 0.0, 1.96], [-7.841, 0.0, 1.96], [-5.881, 1.386, 1.96], [-1.96, 1.386, 1.96], [-17.643, 1.386, 1.96], [-13.722, 1.386, 1.96], [-9.802, 1.386, 1.96], [-1.96, 2.772, 3.921], [-17.643, 2.772, 3.921], [-13.722, 2.772, 3.921], [-9.802, 2.772, 3.921], [-5.881, 2.772, 3.921], [-3.921, 4.158, 3.921], [0.0, 4.158, 3.921], [-15.682, 4.158, 3.921], [-11.762, 4.158, 3.921], [-7.841, 4.158, 3.921], [0.001, 0.006, 5.89], [-15.698, 0.0, 5.883], [-11.769, -0.02, 5.887], [-7.848, 0.004, 5.856], [-3.912, -0.019, 5.899], [-1.962, 1.392, 5.901], [-17.648, 1.402, 5.894], [-13.733, 1.372, 5.879], [-9.817, 1.369, 5.885], [-5.868, 1.363, 5.873], [-7.843, 4.101, 7.749], [-11.777, 4.09, 7.822], [-3.93, 4.133, 7.875], [-19.601, 4.178, 7.865], [-15.686, 4.182, 7.859], [-13.76, 2.768, 7.826], [-1.94, 2.781, 7.873], [-5.894, 2.748, 7.822], [-17.644, 2.784, 7.87], [-9.792, 2.74, 7.857], [-11.786, 5.571, 9.683], [-3.943, 0.09, 9.756], [-7.84, 5.342, 9.739], [-9.755, 1.25, 9.758], [-17.642, 1.349, 9.808], [-5.968, 1.373, 9.788], [-13.708, 1.442, 9.808], [-0.014, 5.517, 9.862], [-1.955, 1.42, 9.851], [-15.645, 5.551, 9.837], [-6.808, 4.79, 11.724], [-19.55, 4.127, 11.849], [-15.63, 4.126, 11.778], [-17.527, 2.585, 11.831], [-11.958, 4.837, 11.924], [-6.423, 2.513, 11.87], [-3.801, 4.856, 11.993], [-13.654, 2.612, 11.925], [-1.976, 2.599, 11.969], [-9.647, 1.482, 12.142], [-7.738, 1.312, 13.468], [-12.779, 1.066, 13.543], [-2.922, 1.142, 13.627], [-10.206, 5.325, 13.697], [-17.646, 1.239, 13.785], [-15.2, 5.304, 13.95], [-0.516, 2.518, 13.97], [-0.407, 5.301, 13.993], [-5.279, 2.58, 13.908], [-15.153, 2.527, 13.961], [-10.386, 2.634, 13.945], [-5.378, 5.308, 13.966], [-7.8, 3.994, 14.048], [-17.596, 4.016, 14.108], [-2.835, 3.921, 14.177], [-12.747, 3.876, 14.147], [-8.669, 5.397, 16.132], [-8.656, 2.577, 16.197], [-13.547, 5.404, 16.231], [-18.432, 5.426, 16.232], [-18.449, 2.618, 16.259], [-3.744, 5.373, 16.237], [-3.746, 2.554, 16.263], [-6.277, 3.963, 16.263], [-1.358, 1.202, 16.25], [-13.558, 2.591, 16.307], [-16.055, 1.216, 16.241], [-16.048, 3.972, 16.291], [-11.142, 4.007, 16.268], [-6.245, 1.207, 16.219], [-11.163, 1.208, 16.228], [-1.334, 3.974, 16.344], [-12.674, 1.192, 18.542], [-17.578, 1.206, 18.551], [-2.881, 1.19, 18.549], [-7.786, 1.19, 18.496], [-12.728, 3.977, 18.535], [-17.611, 3.985, 18.55], [-2.918, 3.976, 18.55], [-7.83, 3.97, 18.504], [-15.179, 5.36, 18.556], [-0.456, 5.362, 18.56], [-5.388, 5.357, 18.523], [-10.27, 5.351, 18.523], [-15.192, 2.593, 18.578], [-0.479, 2.59, 18.568], [-5.391, 2.598, 18.539], [-10.283, 2.585, 18.518], [-16.016, 3.978, 20.831], [-1.321, 3.98, 20.818], [-6.225, 3.975, 20.797], [-11.118, 3.962, 20.797], [-16.058, 1.199, 20.814], [-1.353, 1.205, 20.809], [-6.257, 1.198, 20.777], [-11.153, 1.192, 20.796], [-13.58, 5.348, 20.854], [-18.484, 5.355, 20.872], [-3.788, 5.355, 20.85], [-8.687, 5.349, 20.834], [-13.582, 2.588, 20.853], [-18.486, 2.594, 20.861], [-3.788, 2.594, 20.848], [-8.685, 2.585, 20.829], [-16.849, 2.581, 23.11], [-2.159, 2.586, 23.099], [-7.062, 2.573, 23.078], [-11.959, 2.573, 23.097], [-16.853, 5.364, 23.121], [-2.15, 5.37, 23.102], [-7.056, 5.362, 23.083], [-11.954, 5.351, 23.096], [-14.374, 3.966, 23.172], [-19.282, 3.979, 23.165], [-4.587, 3.977, 23.141], [-9.491, 3.964, 23.127], [-14.413, 1.195, 23.15], [-19.322, 1.209, 23.15], [-4.621, 1.199, 23.129], [-9.521, 1.186, 23.13], [-15.251, 2.575, 25.412], [-0.562, 2.605, 25.402], [-5.455, 2.594, 25.37], [-10.36, 2.564, 25.386], [-15.249, 5.348, 25.408], [-0.563, 5.379, 25.407], [-5.458, 5.364, 25.397], [-10.375, 5.342, 25.414], [-17.765, 3.966, 25.44], [-3.056, 3.988, 25.414], [-7.966, 3.978, 25.382], [-12.859, 3.969, 25.479], [-17.713, 1.208, 25.406], [-3.022, 1.217, 25.42], [-7.909, 1.195, 25.404], [-12.796, 1.179, 25.406]]}}], "notes_on_the_results": {"notes": ["in all of its cells the two crystals have mixed, so the interface isn't abrupt: the barrier there is that of the mixed layer found, and not of the contact's own crystal and face, and the interface energy includes the heat of that reaction, as far as this thin cell and short search let it go", "the search could add or remove atoms at the chemical potentials given, as if from a reservoir, and the interface energy includes what that gained; had the two crystals been their only source, with pure elements left over, the same cells would give 0.89 J/m², or less if those elements reacted in turn"]}, "run_times": ["structure search with the learned potential PET-MAD, 4 runs (186 to 258 atoms): 977 to 1,555 s each on 16 vCPUs (AMD EPYC).", "r²SCAN relaxation in our DFT code (186 atoms): 306 s on 16 vCPUs (Intel Xeon).", "r²SCAN single point in our DFT code (186 atoms): 779 s on 60 vCPUs (AMD EPYC).", "r²SCAN relaxation in our DFT code, 2 runs (236 to 258 atoms): 388 to 747 s each on 60 vCPUs (AMD EPYC).", "r²SCAN single point in our DFT code, 2 runs (236 to 258 atoms): 220 to 405 s each on 60 vCPUs (AMD EPYC, Intel Xeon)."]}